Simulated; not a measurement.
{"material": "amorphous SiO₂/largely crystalline HfO₂ with an oxide layer of 75% Mo and 25% Ta", "family": "dipole layers between amorphous silica and largely crystalline hafnia", "design": {"dopant": "Ta", "codopant": "Mo", "share": 75}, "added_cations_1e14_per_cm2": {"Mo": 5.44, "Ta": 1.81}, "method": "Learned potentials made this structure. NEP89 quenched the two films, and PET-MAD relaxed them, and then, with every mass set to 25 u, melted the middle of the stack at 5000 K, held it at 3200 K for 4.5 ps, cooled it to 1400 K in 9 ps and then to 100 K, and relaxed it. r²SCAN at 500 eV (PAW, Γ point, dipole correction) then relaxed it for up to 12 steps, towards 0.12 eV/Å. Atoms tagged 0 stayed where the potentials put them, and those tagged 2 moved as one body. The undoped stacks' and crystalline oxides' values were calculated beforehand in the DFT code, with the same PAW files. A threshold shift is the vacuum step of a blank, which is the same stack with a layer of HfO₂, less this stack's.", "check_against_measurements": "This method missed its check: for six elements, differences between mean shifts were 0.32 V off, where 0.25 was allowed and predicting no change gives 0.44. That supports a large change's direction, and not its size. The other quantities are unchecked. No measured shift was compared for Mo.", "limits": "There is no silicon channel, gate metal or fixed charge, and the layer was put at the interface by hand. The potentials have no explicit long-range electrostatics. PET-MAD's energies favour large dipoles more than r²SCAN's do, so it probably exaggerates differences between layers. The slab's free faces can set its gap. The melt's height is fixed by an assumed volume for each oxide, which the added thickness mostly repeats.", "note": "This is one small glass. Its step scatters from glass to glass by 0.6 to 1.2 V, depending on the layer, so only the mean of many is a prediction. A state's shares are as the DFT code divides it among the atoms, and another division would give other shares.", "zero_of_the_shifts": "The blank only adds HfO₂ to HfO₂, which should shift nothing, yet its vacuum step lies 0.26 ± 0.05 V from that of the stack with no layer, for an unknown cause. So the zero of these shifts is unsure by about that much, and those from the blank were mostly more negative than the measured ones.", "threshold_shift_of_all_cells_V": {"mean": -0.42, "standard_error": 0.08, "cells": 127, "mean_from_the_stack_with_no_layer": -0.156}, "r2SCAN": {"vacuum_step_hafnia_less_silica_eV": -0.131, "slab_gap_eV": 1.607, "highest_filled_state_shares": {"O": 0.93, "Si": 0.0, "Hf": 0.05, "Ta": 0.0, "Mo": 0.01}, "lowest_empty_state_shares": {"O": 0.37, "Si": 0.0, "Hf": 0.01, "Ta": 0.01, "Mo": 0.62}, "threshold_shift_V": -0.835, "largest_force_left_eV_per_angstrom": 0.093, "dopants": {"Mo": {"effective_coordination_number": 3.81, "oxygen_bond_angstrom": 1.777, "share_of_its_oxygens_on_Si": 0.22, "share_of_its_oxygens_on_Hf": 0.3}, "Ta": {"effective_coordination_number": 4.54, "oxygen_bond_angstrom": 1.91, "share_of_its_oxygens_on_Si": 0.1, "share_of_its_oxygens_on_Hf": 0.9}}, "Si_O_Si_bridges": 45, "oxygens_on_one_Si": 6, "O_O_bonds": 0}, "HSE06_on_that_structure": {"vacuum_step_hafnia_less_silica_eV": -0.154, "slab_gap_eV": 2.589}, "structure_from_the_learned_potentials": {"cell_angstrom": [10.5, 10.5, 31.0], "elements": "O Si Si Si O O O Si O O O O O O O Si O O Si Si O O Si O O Si O O Si O Si O Si O Si O O O Si O O O O O Si Si O O O Si O O O O Si O O Si O O O O O Si O Si O Si Si Si O O O O Hf O O O Hf Hf O Hf O Hf Hf O O Hf O O O O Hf O O O O Hf Hf O O O Hf O O Hf O O O O Hf O Hf Hf O O Hf Hf Hf O O O O O O O O O Hf O O Hf Hf Hf Hf O O O O Hf O O O O O O O O O Ta Mo O O Mo O O O O O Mo O O O O Mo O O O O Ta O Mo O O Mo", "tags": "0001010110010101001110110111000101111000000100001001010101111010110001011212121111122222121211121222222211212221121212112122121111212212112221111111111111111111111111111111111", "positions_angstrom": [[7.743, 0.365, 5.805], [9.655, 6.299, 8.424], [7.18, 1.645, 6.68], [9.187, 6.968, 11.536], [1.966, 5.513, 6.007], [2.891, 3.75, 10.057], [10.245, 7.582, 7.639], [2.72, 9.627, 10.522], [2.432, 0.708, 10.866], [6.762, 8.245, 5.61], [7.498, 1.3, 8.258], [10.45, 0.193, 11.127], [8.402, 5.485, 7.773], [6.377, 9.284, 12.626], [0.429, 5.288, 8.345], [9.933, 0.451, 12.653], [3.124, 0.401, 7.031], [3.268, 7.054, 7.769], [1.63, 7.395, 12.451], [3.406, 3.531, 11.577], [4.783, 7.315, 12.454], [9.973, 4.476, 6.053], [4.132, 6.23, 11.461], [2.53, 6.307, 11.625], [5.882, 6.712, 7.598], [8.5, 4.574, 13.167], [8.645, 8.469, 11.662], [7.177, 10.142, 10.337], [1.796, 0.036, 7.901], [5.55, 1.588, 6.48], [4.544, 6.226, 8.356], [1.884, 8.763, 11.603], [3.195, 3.532, 8.448], [9.269, 6.608, 9.961], [0.586, 3.126, 12.427], [0.096, 1.802, 13.236], [10.053, 4.273, 12.815], [1.057, 1.199, 8.796], [6.973, 10.341, 8.807], [4.412, 6.795, 5.471], [4.245, 4.676, 7.974], [9.366, 8.758, 5.619], [4.045, 2.17, 8.556], [4.489, 4.721, 11.933], [7.913, 9.271, 6.2], [8.308, 4.665, 6.376], [7.144, 5.593, 5.572], [2.264, 9.379, 8.947], [2.151, 3.505, 12.612], [2.872, 6.86, 6.192], [5.365, 10.351, 8.449], [4.658, 6.45, 9.95], [7.734, 9.245, 7.848], [4.291, 9.315, 10.82], [6.051, 6.814, 5.986], [0.488, 2.71, 10.851], [7.751, 3.126, 6.35], [7.658, 9.708, 11.79], [10.128, 9.81, 13.785], [3.896, 0.072, 18.682], [0.115, 6.932, 12.251], [1.903, 3.441, 7.436], [8.213, 5.979, 12.394], [0.908, 4.65, 6.913], [2.013, 7.53, 14.013], [4.874, 8.913, 12.282], [0.64, 10.018, 6.93], [0.274, 8.526, 6.439], [4.538, 0.976, 7.598], [0.956, 1.239, 10.386], [1.712, 7.989, 5.801], [8.333, 0.496, 12.476], [0.626, 5.974, 19.821], [2.259, 5.816, 23.708], [9.992, 2.078, 21.359], [10.232, 2.321, 23.501], [9.073, 8.014, 21.267], [2.26, 9.317, 23.711], [4.999, 2.04, 21.37], [5.015, 6.08, 21.293], [4.164, 7.94, 19.984], [9.935, 6.068, 21.392], [5.091, 3.786, 17.182], [3.726, 9.316, 25.108], [6.39, 0.573, 24.006], [7.505, 2.324, 23.709], [4.977, 5.822, 23.524], [6.39, 7.57, 24.006], [6.133, 0.036, 17.543], [5.02, 0.57, 25.481], [3.064, 5.766, 21.066], [7.836, 4.073, 25.525], [7.165, 4.085, 19.841], [5.862, 4.13, 21.701], [0.561, 4.06, 21.682], [7.502, 9.322, 23.711], [8.305, 0.69, 18.884], [3.725, 2.315, 25.108], [8.982, 2.321, 25.089], [10.275, 7.571, 25.456], [7.834, 0.574, 25.524], [10.231, 5.82, 23.501], [3.724, 5.816, 25.106], [4.977, 9.321, 23.525], [1.508, 9.312, 19.872], [2.418, 0.779, 20.03], [2.577, 7.565, 25.524], [6.292, 5.864, 16.309], [2.578, 4.066, 25.524], [5.021, 7.567, 25.481], [1.146, 0.566, 23.989], [3.19, 2.81, 20.59], [2.231, 7.251, 19.742], [1.146, 4.066, 23.986], [1.673, 0.183, 14.745], [2.577, 0.565, 25.529], [4.641, 5.735, 17.631], [8.982, 5.82, 25.088], [1.849, 4.174, 19.948], [5.665, 5.56, 19.452], [10.276, 4.068, 25.457], [0.724, 2.082, 19.749], [10.273, 0.57, 25.457], [5.021, 4.069, 25.482], [6.411, 0.559, 21.902], [4.978, 2.323, 23.525], [9.09, 0.136, 21.338], [8.344, 2.786, 20.74], [0.155, 9.315, 21.394], [1.082, 7.538, 21.848], [2.26, 2.314, 23.71], [4.879, 1.763, 17.69], [1.145, 7.567, 23.986], [8.981, 9.32, 25.089], [7.431, 9.327, 21.404], [7.504, 5.821, 23.709], [1.33, 2.813, 15.714], [5.744, 2.338, 19.473], [7.836, 7.57, 25.523], [6.39, 4.072, 24.007], [10.231, 9.32, 23.501], [6.782, 9.014, 19.609], [1.094, 0.611, 21.856], [0.272, 8.257, 15.947], [6.288, 7.603, 21.922], [0.707, 0.262, 17.043], [4.431, 2.301, 11.978], [8.208, 4.437, 14.746], [5.567, 3.738, 14.491], [5.172, 9.083, 18.7], [5.885, 2.753, 13.112], [8.274, 5.459, 20.677], [9.434, 2.012, 16.931], [1.977, 6.839, 15.91], [7.821, 4.194, 17.911], [0.713, 3.988, 18.068], [3.36, 8.92, 15.995], [7.465, 3.48, 12.441], [2.015, 7.433, 17.646], [10.489, 9.892, 15.66], [3.472, 5.912, 15.87], [4.023, 9.8, 13.342], [6.257, 1.277, 13.789], [8.698, 10.042, 16.176], [3.362, 10.273, 14.981], [4.159, 1.141, 15.748], [2.648, 2.061, 18.002], [3.812, 0.485, 21.328], [0.782, 5.675, 15.794], [6.969, 4.208, 16.262], [2.968, 5.34, 18.672], [8.0, 0.924, 17.258], [5.09, 7.751, 17.49], [6.75, 2.141, 16.557], [0.952, 2.437, 17.302]]}, "structure_after_r2SCAN": {"cell_angstrom": [10.5, 10.5, 31.0], "elements": "O Si Si Si O O O Si O O O O O O O Si O O Si Si O O Si O O Si O O Si O Si O Si O Si O O O Si O O O O O Si Si O O O Si O O O O Si O O Si O O O O O Si O Si O Si Si Si O O O O Hf O O O Hf Hf O Hf O Hf Hf O O Hf O O O O Hf O O O O Hf Hf O O O Hf O O Hf O O O O Hf O Hf Hf O O Hf Hf Hf O O O O O O O O O Hf O O Hf Hf Hf Hf O O O O Hf O O O O O O O O O Ta Mo O O Mo O O O O O Mo O O O O Mo O O O O Ta O Mo O O Mo", "tags": "0001010110010101001110110111000101111000000100001001010101111010110001011212121111122222121211121222222211212221121212112122121111212212112221111111111111111111111111111111111", "positions_angstrom": [[7.743, 0.365, 5.805], [9.655, 6.299, 8.424], [7.18, 1.645, 6.68], [9.169, 6.981, 11.523], [1.966, 5.513, 6.007], [2.88, 3.755, 10.046], [10.245, 7.582, 7.639], [2.7, 9.634, 10.525], [2.407, 0.713, 10.871], [6.762, 8.245, 5.61], [7.498, 1.3, 8.258], [10.41, 0.213, 11.087], [8.402, 5.485, 7.773], [6.354, 9.285, 12.613], [0.429, 5.288, 8.345], [9.922, 0.45, 12.626], [3.124, 0.401, 7.031], [3.268, 7.054, 7.769], [1.596, 7.423, 12.441], [3.389, 3.538, 11.572], [4.757, 7.32, 12.454], [9.973, 4.476, 6.053], [4.1, 6.248, 11.456], [2.499, 6.339, 11.607], [5.882, 6.712, 7.598], [8.472, 4.585, 13.101], [8.62, 8.478, 11.623], [7.166, 10.174, 10.338], [1.796, 0.036, 7.901], [5.55, 1.588, 6.48], [4.544, 6.226, 8.356], [1.832, 8.784, 11.582], [3.195, 3.532, 8.448], [9.275, 6.618, 9.948], [0.561, 3.142, 12.397], [0.052, 1.822, 13.196], [10.027, 4.295, 12.75], [1.057, 1.199, 8.796], [6.973, 10.341, 8.807], [4.412, 6.795, 5.471], [4.245, 4.676, 7.974], [9.366, 8.758, 5.619], [4.045, 2.17, 8.556], [4.454, 4.74, 11.926], [7.913, 9.271, 6.2], [8.308, 4.665, 6.376], [7.144, 5.593, 5.572], [2.264, 9.379, 8.947], [2.13, 3.504, 12.596], [2.872, 6.86, 6.192], [5.365, 10.351, 8.449], [4.646, 6.456, 9.945], [7.734, 9.245, 7.848], [4.265, 9.307, 10.818], [6.051, 6.814, 5.986], [0.478, 2.725, 10.821], [7.751, 3.126, 6.35], [7.637, 9.712, 11.789], [10.177, 9.8, 13.725], [3.923, 0.167, 18.575], [0.085, 6.947, 12.257], [1.903, 3.441, 7.436], [8.172, 5.988, 12.334], [0.908, 4.65, 6.913], [1.998, 7.588, 13.989], [4.848, 8.919, 12.288], [0.64, 10.018, 6.93], [0.274, 8.526, 6.439], [4.538, 0.976, 7.598], [0.94, 1.25, 10.381], [1.712, 7.989, 5.801], [8.318, 0.486, 12.488], [0.682, 6.058, 19.74], [2.334, 5.911, 23.611], [10.054, 2.172, 21.268], [10.307, 2.416, 23.405], [9.138, 8.105, 21.165], [2.335, 9.411, 23.614], [5.056, 2.122, 21.285], [5.075, 6.169, 21.221], [4.209, 8.032, 19.9], [9.993, 6.164, 21.308], [5.115, 3.892, 17.102], [3.801, 9.41, 25.012], [6.465, 0.667, 23.91], [7.58, 2.418, 23.612], [5.052, 5.916, 23.427], [6.465, 7.665, 23.91], [6.163, 0.131, 17.45], [5.096, 0.664, 25.384], [3.129, 5.852, 20.992], [7.911, 4.167, 25.428], [7.228, 4.18, 19.772], [5.938, 4.218, 21.604], [0.628, 4.15, 21.585], [7.578, 9.417, 23.615], [8.342, 0.653, 18.805], [3.8, 2.41, 25.012], [9.057, 2.415, 24.992], [10.35, 7.666, 25.359], [7.909, 0.668, 25.427], [10.306, 5.914, 23.404], [3.799, 5.91, 25.009], [5.052, 9.416, 23.428], [1.556, 9.412, 19.781], [2.463, 0.87, 19.943], [2.652, 7.66, 25.428], [6.315, 5.956, 16.221], [2.653, 4.16, 25.427], [5.096, 7.662, 25.385], [1.221, 0.66, 23.892], [3.256, 2.892, 20.477], [2.264, 7.347, 19.704], [1.22, 4.16, 23.89], [1.649, 0.286, 14.7], [2.652, 0.66, 25.432], [4.686, 5.848, 17.573], [9.057, 5.914, 24.992], [1.907, 4.258, 19.858], [5.712, 5.646, 19.371], [10.351, 4.162, 25.36], [0.768, 2.177, 19.642], [10.348, 0.665, 25.36], [5.096, 4.164, 25.386], [6.476, 0.657, 21.798], [5.053, 2.417, 23.429], [9.154, 0.239, 21.262], [8.42, 2.854, 20.594], [0.206, 9.417, 21.304], [1.153, 7.64, 21.741], [2.335, 2.409, 23.614], [4.913, 1.872, 17.615], [1.22, 7.661, 23.89], [9.056, 9.415, 24.992], [7.488, 9.421, 21.31], [7.579, 5.916, 23.613], [1.273, 2.888, 15.62], [5.791, 2.423, 19.375], [7.91, 7.665, 25.426], [6.465, 4.166, 23.91], [10.306, 9.415, 23.405], [6.797, 9.123, 19.526], [1.167, 0.709, 21.75], [0.248, 8.314, 15.925], [6.356, 7.697, 21.821], [0.7, 0.321, 16.989], [4.422, 2.316, 11.952], [8.201, 4.473, 14.677], [5.57, 3.785, 14.439], [5.188, 9.176, 18.622], [5.879, 2.775, 13.084], [8.335, 5.541, 20.606], [9.447, 2.091, 16.924], [1.957, 6.901, 15.883], [7.869, 4.309, 17.834], [0.742, 4.098, 17.976], [3.334, 9.047, 16.012], [7.455, 3.48, 12.377], [1.995, 7.517, 17.597], [10.497, 9.95, 15.611], [3.473, 6.011, 15.833], [3.994, 9.81, 13.327], [6.265, 1.304, 13.77], [8.693, 10.153, 16.026], [3.339, 10.36, 14.949], [4.17, 1.228, 15.667], [2.667, 2.154, 17.876], [3.878, 0.565, 21.214], [0.782, 5.717, 15.768], [6.979, 4.293, 16.213], [3.013, 5.444, 18.602], [8.009, 0.977, 17.199], [5.136, 7.864, 17.39], [6.784, 2.233, 16.503], [0.952, 2.541, 17.229]]}, "run_times": ["melt and quench of 2 cells with the learned potential PET-MAD, 64 runs (175 atoms): 2,414 to 6,155 s each on 4 vCPUs (AMD EPYC, Intel Xeon).", "r²SCAN relaxation, 128 runs (175 atoms): 132 to 1,248 s each on 16 vCPUs (AMD EPYC, Intel Xeon).", "HSE06 single point, 4 runs (175 atoms): 655 to 1,782 s each on 16 vCPUs (AMD EPYC, Intel Xeon)."]}